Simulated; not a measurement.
{"series": "Hf on Zr's site in different crystals", "what_changes": "the host, in order of its band gap", "about": "These values are gathered from the members' own records, and the series may have further members that aren't given here. A pair of members is compared in the methods that have both. The methods disagree on it if two put it in opposite orders, each by more than any stated margin, and it's otherwise too close to tell if one is within that margin. Signs are counted likewise. A percentage is null where the mean size is within the margin. Agreement between methods doesn't show that they're right.", "quantities": [{"quantity": "formation energy from the elements at 0 K, with the Fermi level in mid-gap, in eV", "methods_and_checks": ["The guest comes from its element at 0 K, and any atom that it replaces returns to its own, so no compound limits their chemical potentials. The Fermi level is in the middle of HSE06's gap, and each method has its own lowest charge there. The elements have r²SCAN's structures and magnetic orders in each method, but for weak moments and moves worth under 0.05 eV, and any change that r²SCAN found in a larger supercell is added in each. Unless it's noted otherwise, the r²SCAN and rev-vdW-DF2 values are VASP's, shifted by our DFT code's difference from it on single points in r²SCAN. The HSE06 value comes from the same code and supercells as its levels, with no dispersion forces. The rev-vdW-DF2 value comes from single points in VASP on r²SCAN's structures and spins, at each charge within 0.5 eV of the lowest in r²SCAN. HSE06's and rev-vdW-DF2's formation energies haven't been checked against measurements."], "members": [{"member": "Pb2ZrTiO6 (R3m)", "note": "HSE06's value rests on elemental Hf and Zr, and a hybrid is poorly suited to a metal with partly filled d bands. The shift of VASP's values is 0.24 eV upwards.", "r²SCAN": -0.22, "HSE06": -0.14, "rev-vdW-DF2": -0.15}, {"member": "ZrO2 (P2_1/c)", "note": "HSE06's value rests on elemental Hf and Zr, and a hybrid is poorly suited to a metal with partly filled d bands. The shift of VASP's values is 0.21 eV upwards.", "r²SCAN": -0.16, "HSE06": -0.11, "rev-vdW-DF2": -0.11}, {"member": "ZrO2 (Pca2_1)", "note": "HSE06's value rests on elemental Hf and Zr, and a hybrid is poorly suited to a metal with partly filled d bands. The shift of VASP's values is 0.21 eV upwards.", "r²SCAN": -0.15, "HSE06": -0.1, "rev-vdW-DF2": -0.1}, {"member": "ZrO2 (P4_2/nmc)", "note": "HSE06's value rests on elemental Hf and Zr, and a hybrid is poorly suited to a metal with partly filled d bands. The shift of VASP's values is 0.20 eV upwards.", "r²SCAN": -0.1, "HSE06": -0.06, "rev-vdW-DF2": -0.06}, {"member": "ZrSiO4 (I4_1/amd)", "r²SCAN": -0.16, "rev-vdW-DF2": -0.14}], "agreement": {"margin": 0.1, "all methods": {"on_each_member's_sign": {"agree": 3, "disagree": 0, "too_close_to_tell": 2}, "on_each_pair's_order": {"agree": 0, "disagree": 0, "too_close_to_tell": 10}}, "rev-vdW-DF2 against r²SCAN": {"on_each_member's_sign": {"agree": 3, "disagree": 0, "too_close_to_tell": 2}, "on_each_pair's_order": {"agree": 0, "disagree": 0, "too_close_to_tell": 10}, "mean_difference": 0.046, "mean_absolute_difference_as_percent_of_the_mean_size": 29.1, "mean_absolute_difference_in_changes_between_members_as_percent_of_their_mean_size": null}, "HSE06 against r²SCAN": {"on_each_member's_sign": {"agree": 2, "disagree": 0, "too_close_to_tell": 2}, "on_each_pair's_order": {"agree": 0, "disagree": 0, "too_close_to_tell": 6}, "mean_difference": 0.055, "mean_absolute_difference_as_percent_of_the_mean_size": 34.9, "mean_absolute_difference_in_changes_between_members_as_percent_of_their_mean_size": null}}}]}